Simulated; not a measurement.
{"material": "amorphous Zn₄₃In₃₃Ga₂₄ oxide", "nominal_atomic_percent": {"Ga": 10.5, "In": 14.44, "O": 56.24, "Zn": 18.82}, "how_its_cells_were_made": "The learned potential PET-MAD-S 1.6 cooled 6 melts of about 101 atoms (starting temperature 3100 to 3600 K) at 68 to 79 K/ps, with its pressure corrected to DFT's, to 45% of their starting temperature, and then to 300 K in a few ps. VASP, in r²SCAN+rVV10 without spin, then relaxed each glass's atoms and volume at 0 K. Springs kept the hot anions from pairing. So fast a quench leaves more disorder than a real glass has, and the composition may really crystallise or unmix.", "cell": "Number 2 of 6. One cell's values scatter about the glass's.", "atoms_in_the_cell": {"Ga": 10, "In": 14, "O": 55, "Zn": 19}, "structure": {"method": "A learned potential's quench, last relaxed in r²SCAN+rVV10 by our DFT code.", "cubic_cell_side_angstrom": 10.625, "positions_angstrom": {"Ga": [[8.19, 10.35, 6.54], [6.59, 0.27, 1.47], [5.15, 9.55, 6.94], [6.03, 1.23, 9.09], [1.41, 3.11, 7.26], [0.9, 7.73, 2.26], [2.69, 10.56, 8.68], [1.28, 5.59, 4.82], [7.72, 7.6, 7.67], [1.26, 0.11, 2.88]], "In": [[9.22, 2.3, 8.44], [8.94, 0.48, 3.62], [4.06, 4.25, 4.95], [2.79, 8.13, 4.83], [5.16, 7.36, 9.93], [0.79, 0.15, 6.26], [6.71, 4.33, 7.94], [4.03, 0.56, 3.88], [4.28, 6.41, 7.26], [8.3, 8.04, 1.79], [7.4, 5.72, 4.86], [9.55, 3.28, 5.13], [6.32, 3.43, 2.64], [9.88, 5.43, 7.56]], "O": [[7.7, 0.8, 8.0], [3.77, 8.43, 6.59], [5.1, 2.46, 4.12], [3.16, 3.61, 6.75], [10.47, 1.94, 6.75], [7.99, 1.26, 5.3], [7.75, 3.89, 4.06], [1.97, 10.26, 4.57], [10.61, 3.4, 1.37], [2.53, 1.44, 2.51], [2.83, 4.51, 0.46], [2.24, 1.35, 7.54], [4.6, 10.53, 8.48], [7.03, 7.14, 3.43], [7.45, 9.82, 2.77], [0.47, 6.52, 8.78], [0.59, 4.48, 6.22], [10.6, 1.85, 4.03], [4.9, 5.08, 3.21], [8.78, 9.05, 7.89], [4.79, 0.12, 1.85], [9.76, 0.99, 9.99], [3.13, 6.04, 5.58], [6.14, 4.66, 0.96], [3.18, 7.26, 8.93], [2.25, 4.21, 3.76], [7.74, 3.29, 9.56], [5.16, 5.35, 9.0], [2.04, 6.81, 3.36], [10.3, 0.29, 1.98], [2.19, 0.22, 10.38], [8.81, 6.08, 0.99], [9.55, 8.83, 0.17], [5.92, 7.92, 8.04], [8.62, 6.81, 6.16], [8.1, 6.08, 8.74], [6.44, 7.87, 0.81], [9.95, 8.1, 3.11], [4.4, 8.99, 3.75], [10.2, 5.18, 4.0], [1.9, 9.24, 1.92], [7.6, 1.78, 2.02], [6.82, 0.05, 10.33], [0.8, 6.47, 0.94], [4.8, 2.14, 10.25], [9.66, 9.9, 5.37], [3.9, 7.08, 1.07], [0.93, 7.37, 5.79], [6.75, 9.26, 5.95], [1.33, 9.59, 7.9], [5.79, 2.46, 7.56], [5.81, 5.25, 6.18], [0.4, 3.61, 8.8], [8.54, 3.92, 6.91], [4.73, 0.49, 5.85]], "Zn": [[2.32, 6.37, 10.38], [7.77, 4.93, 10.55], [6.27, 1.86, 5.67], [9.34, 1.94, 0.99], [4.01, 1.91, 7.08], [9.97, 7.04, 10.21], [10.07, 5.18, 2.12], [9.85, 7.94, 5.06], [1.52, 7.72, 7.7], [0.38, 10.24, 0.15], [3.89, 8.85, 1.84], [4.63, 4.04, 10.39], [6.31, 8.81, 4.12], [1.14, 3.8, 10.51], [5.74, 6.41, 2.01], [3.52, 1.21, 0.74], [8.5, 10.06, 9.55], [3.09, 5.38, 2.3], [1.18, 2.91, 2.9]]}}, "density": {"method": "The volume that VASP's r²SCAN+rVV10 gave after the learned potential's quench.", "known_error": "It was 4% from the measured density (root mean square) in 45 oxide glasses and dense films.", "g_per_cm3": 6.13}, "thermal_conductivity": {"method": "Calculated by the harmonic theory of Allen and Feldman, in r²SCAN+rVV10 without spin, by our plane-wave PAW DFT code. That relaxed the cell's atoms again at its volume, to 0.003 eV/Å, and found its force constants by perturbation theory, at 500 eV and Γ. They were interpolated to 4×4×4 wavevectors, with the long-ranged forces of the Born charges. A mode's diffusivity sums its couplings to the others by the heat flux, and we gave that sum's delta function a Gaussian's standard deviation of 1 meV, which is four spacings of the lower half of the modes. The modes have Bose–Einstein statistics, and the structure is frozen at every temperature. Anharmonicity, the long free paths of sound waves, any electrons' heat and a film's interfaces are left out.", "known_error": "It usually reads low, and it failed its check on films. For about 55 bulk oxide glasses at room temperature, it gave a median 0.8 of the measured value, and 0.65 to 1.1 for eight in ten. About a quarter of those were measured as diffusivities, which we multiplied by our own heat capacities. For 19 oxide and nitride films the median was 0.8 too, but that range was 0.5 to 1.6, and it predicted the changes between one laboratory's films no better than assuming none. In–Zn and In–Ga–Zn oxides read 0.45 to 0.75, and no oxide of Hf or Zr could be checked. Other temperatures are nearly unchecked, and the cold values can be much lower still, as Si₃N₄'s was at 100 K.", "at_300_k_w_per_m_k": 0.835, "along_x_y_and_z_at_300_k_w_per_m_k": [0.851, 0.796, 0.858], "by_temperature_w_per_m_k": {"100 K": 0.476, "150 K": 0.624, "200 K": 0.723, "250 K": 0.789, "300 K": 0.835, "400 K": 0.89, "500 K": 0.919, "600 K": 0.936}}, "dielectric_response": {"method": "Perturbation theory in r²SCAN+rVV10 by our DFT code, on a shifted 2×2×2 mesh, with the ions' part from the harmonic modes at Γ. One soft mode can dominate that part in a cell.", "known_error": "These weren't themselves checked against measurements. In 356 oxide cells both constants were a median 2% above those of a method in VASP, whose static constant erred by about 25% against measured oxides. That one was 1.6 to 1.8 times too high for five of nine films with much La or Zr, and only 0.4 to 0.6 of the four highest measured constants, those of Nb₂O₅, SrTa₂O₆, LaLuO₃ and a bismuth borate.", "electronic_dielectric_constant": 4.24, "static_dielectric_constant": 14.1, "mean_born_charges_e": {"Ga": 2.97, "In": 3.22, "O": -2.1, "Zn": 2.13}}, "run_times": ["r²SCAN+rVV10 relaxation, perturbation theory with a field and Allen–Feldman sums in our DFT code (98 atoms): 599 s on 16 vCPUs (AMD EPYC)."]}